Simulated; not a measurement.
{"step": "NbHCp2* → NbH(Cp)* + (Cp)*", "abbreviations": {"Cp": "cyclopentadienyl, C5H5"}, "face": "NbSi₂(10-12)", "about": "Part of a network of reactions for the thermal atomic layer deposition of NbSi2 on itself. The slab was cut from the crystal at rev-vdW-DF2's lattice (a = 4.810, c = 6.607 Å), and is 7.6 Å thick, with its lowest 52% of atoms held and Si outermost. In rev-vdW-DF2 it had the lowest surface energy, by only 1 to 3%, of 24 endings of 6 low-index faces that aren't polar, each in its smallest cell, at chemical potentials midway between those of the film's equilibria with its two neighbouring solids. In rev-vdW-DF2's tests of this slab with Cl, CO and an adatom, a finer k-mesh than the energies' moved an energy of adsorption by up to 0.006 eV (0.5%), a wider cell (where the site was the same) by 0.01 eV (1.0%), and more held layers by 0.03 eV (2.5%), where the percentages are of those energies' mean size.", "method": "Plane-wave PAW DFT in our DFT code. rev-vdW-DF2 made the structures and vibrations, from starts that learned potentials proposed, and r²SCAN+rVV10, optB88-vdW and RPBE are single points on those structures. optB88-vdW is close kin to rev-vdW-DF2, so their agreement shows little, and RPBE has no dispersion, so it binds large fragments too weakly. A star marks what is adsorbed. Each fragment is alone in its cell on a clean face, where a film that grows is crowded and rough. Energies are electronic, with no zero-point energy unless they say so. The slab is Nb36Si80, with its lowest 60 atoms held, in a cell of 2.05 nm² by 25 Å, with a dipole correction. Its k-mesh is 2×2 shifted for structures and 2×2 shifted for energies, which are extrapolated from a Gaussian smearing of 0.2 eV. Each energy had a search for lower electronic states. rev-vdW-DF2's also tested for a magnet, and the other methods have spin only where it found one. Wavenumbers are with the slab held still, so by the reduced mass the stretch of a bond to one of its atoms is too low, by up to about half where that atom is much the lighter. Reactants and products are each at their lowest found, and apart, from runs that aren't among those timed here. Atoms count as bonded within 1.22 times the sum of their covalent radii plus 0.1 Å, and hollows of different stacking aren't told apart.", "search": "The learned potential PET-MAD began 32 scans, and refined the lowest, which it also tried at 24 other places. Another learned potential climbed from 32 copies of the lowest tops. A second search began from a low pose of NbHCp2* that DFT had relaxed. DFT tried 2 of the lowest paths, and a lower one may exist. Moves between sites and conformers are taken to be faster than the step. One calculator jumped between all these structures, which is the likely cause of any warning on its trajectory's energy.", "known_errors": ["Against 15 barriers of small molecules on Ru, Rh, Ir and NiAl, derived from measurements (three are those of functionals that match molecular beams, one of them RPBE), the mean absolute error was 0.41 eV (46% of the mean size) in rev-vdW-DF2, 0.50 (55%) in r²SCAN+rVV10, 0.35 (39%) in optB88-vdW and 0.16 (18%) in RPBE. On average rev-vdW-DF2 put the 7 from the gas 0.56 eV (77%) too low, the 5 splittings on the surface 0.29 eV (31%) too low and the 3 recombinations 0.28 eV (22%) too high. In rev-vdW-DF2, 29 differences between them of over 0.2 eV (0.87 on average) were 58% off, and 86% had the right sign. So rev-vdW-DF2 missed our pass mark (0.2 eV and 25%, with differences under 50% off and 85% right in sign). RPBE met it. Trends between faces are barely tested. No measured case had a halogen, a precursor or a large ligand, or was on Mo or a silicide.", "In all 26 whole reactions that were checked against tabulated enthalpies (of metal halides, carbonyls and RuO₄), all four methods put the way from the gaseous precursor to the film too far uphill, by a mean 1.6 to 1.9 eV a molecule (47% to 57% of the mean size). Their spread doesn't show this error, and how it's shared among the steps is unknown.", "A random 162 steps were searched again on PET-MAD alone, about three times as hard and from another seed. In rev-vdW-DF2 its top was over 0.1 eV lower (about 14% of a typical barrier) in 24, and that much higher in 11. Only 10 of the lower ones were converged saddles that lead to the products, and those were at most 0.5 eV lower.", "As a test of the program alone, VASP made r²SCAN+rVV10 single points on the same structures for 1099 steps of smaller fragments without spin. Its barriers differed from our DFT code's by a mean 0.004 eV (0.6% of their mean size), and by at most 0.03."], "outcome": "The top is a saddle that was converged on DFT's forces, with a negative curvature along its mode. DFT relaxations from its two sides gave the structures before and after it. Those could stop at 0.05 eV/Å, so either may be a shelf and no true minimum. The saddle's mode hardly changes the reacting Nb–C distance, so it's mainly another motion, such as a turn, a slide or an approach to the slab.", "reaction_energy_eV": {"rev-vdW-DF2": -1.08, "r²SCAN+rVV10": -1.27, "optB88-vdW": -0.95, "RPBE": -1.09, "range": "0.32 eV, 29% of their mean size (0.32 eV without RPBE)", "signs": "agree"}, "in_rev-vdW-DF2": {"apart": {"NbHCp2*": "Nb to 1 Nb and 1 Si; H to 1 Nb", "NbH(Cp)*": "Nb to 2 Nb and 4 Si; H to 1 Nb", "(Cp)*": "C to 1 Nb (×2); C to 1 Si"}, "along_the_path": {"before": {"eV_against_the_top_on_the_structures_mesh": -0.02, "parting_Nb1–C16_Å": 2.56, "bonded": "Nb to 2 Nb and 2 Si; C to 1 Si; C to 1 Nb and 1 Si; H to 1 Si"}, "top": {"eV_against_the_top_on_the_structures_mesh": 0.0, "parting_Nb1–C16_Å": 2.59, "bonded": "Nb to 3 Nb and 2 Si; C to 1 Si; C to 1 Nb and 1 Si"}, "after": {"eV_against_the_top_on_the_structures_mesh": -1.72, "parting_Nb1–C16_Å": 5.27, "bonded": "Nb to 3 Nb and 3 Si; C to 1 Nb and 1 Si; H to 1 Nb; H to 2 Nb"}}, "at_the_top": {"bonds_to_the_slab_Å": {"Nb1–Si(s)": [2.52, 2.59], "Nb1–Nb(s)": [3.44, 3.65, 3.66], "C12–Si(s)": [2.05], "C20–Si(s)": [2.35], "C20–Nb(s)": [2.78]}, "own_bonds_Å": {"Nb1–C2": 2.41, "Nb1–C4": 2.4, "C2–C4": 1.43, "Nb1–C6": 2.41, "C4–C6": 1.43, "Nb1–C8": 2.43, "C6–C8": 1.42, "Nb1–C10": 2.43, "C2–C10": 1.42, "C8–C10": 1.42, "C12–C14": 1.43, "Nb1–C16": 2.59, "C14–C16": 1.4, "Nb1–C18": 2.61, "C16–C18": 1.44, "C12–C20": 1.48, "C18–C20": 1.44, "Nb1–H22": 1.79}, "bader_charge_e": -0.17, "bader_charges_e": {"Nb1": 1.24, "C2": -0.14, "C4": -0.14, "C6": -0.13, "C8": -0.14, "C10": -0.14, "C12": -0.41, "C14": -0.02, "C16": -0.15, "C18": -0.21, "C20": -0.2}, "work_function_eV": {"clean": 4.98, "with_it": 4.12}, "d_band_centre_of_the_bonded_atoms_when_clean_eV": 0.62, "largest_move_of_a_slab_atom_Å": 0.17, "wavenumbers_cm-1": "45i 61 64 88 104 135 137 143 148 179 192 282 293 321 329 375 532 551 567 588 598 630 683 755 780 796 800 806 816 824 830 831 854 889 901 940 975 997 1004 1025 1046 1046 1056 1091 1115 1226 1245 1277 1309 1353 1365 1379 1411 1414 1420 1638 3053 3096 3098 3127 3128 3131 3135 3140 3151 3170", "structure_Å": "Nb1 0.00 0.00 1.55; C2 -0.40 -0.57 3.86; H3 0.42 -0.53 4.58; C4 -1.26 0.52 3.52; H5 -1.25 1.52 3.94; C6 -2.19 0.03 2.55; H7 -3.01 0.59 2.11; C8 -1.89 -1.33 2.30; H9 -2.45 -2.01 1.64; C10 -0.78 -1.70 3.10; H11 -0.31 -2.69 3.13; C12 3.98 1.65 1.92; H13 4.98 2.08 2.06; C14 2.81 2.18 2.55; H15 2.65 3.23 2.78; C16 1.93 1.14 2.84; H17 1.10 1.28 3.52; C18 2.48 -0.11 2.36; H19 2.28 -1.10 2.76; C20 3.75 0.20 1.76; H21 4.57 -0.51 1.66; H22 -0.38 1.74 1.38; Nb(s) -1.97 -1.43 -1.19; Nb(s) 1.22 2.13 -1.16; Nb(s) 2.59 -0.73 -0.59; Si(s) -1.18 1.16 -0.36; Si(s) 0.30 -2.02 -0.05; Si(s) 3.54 1.66 -0.07"}}, "notes": ["Whatever has over nine atoms other than H is in a wider cell than the rest. Each energy is taken against its own cell's clean slab."], "run_times": ["a search for a fragment's poses with the learned potential PET-MAD (138 atoms): 1,443 s on 16 vCPUs (Intel Xeon).", "a search for a step's saddles with the learned potential PET-MAD, 2 runs (138 atoms): 2,967 to 4,463 s each on 16 vCPUs (AMD EPYC).", "rev-vdW-DF2 search for a saddle and its ends in our DFT code, with the learned potential PET-MAD choosing the steps, 3 runs (138 atoms): 1,592 to 13,548 s each on 16 vCPUs (AMD EPYC, Intel Xeon).", "rev-vdW-DF2 relaxation of a slab in our DFT code (116 atoms): 73 s on 16 vCPUs (AMD EPYC).", "rev-vdW-DF2 single point on a slab in our DFT code, with a search for lower electronic states, 3 runs (116 to 138 atoms): 48 to 345 s each on 16 vCPUs (AMD EPYC).", "r²SCAN+rVV10 single point on a slab in our DFT code, with a search for lower electronic states, 2 runs (116 to 138 atoms): 156 to 196 s each on 16 vCPUs (AMD EPYC, Intel Xeon).", "optB88-vdW single point on a slab in our DFT code, with a search for lower electronic states, 2 runs (116 to 138 atoms): 40 to 54 s each on 16 vCPUs (AMD EPYC).", "RPBE single point on a slab in our DFT code, with a search for lower electronic states, 2 runs (116 to 138 atoms): 40 to 42 s each on 16 vCPUs (AMD EPYC).", "searches for saddles and their ends with a learned potential, and not DFT (138 atoms): 38 s on one shared H100.", "rev-vdW-DF2 force constants of an adsorbate by finite differences in our DFT code, 4 runs (138 atoms): 685 to 2,054 s each on 16 vCPUs (AMD EPYC, Intel Xeon)."]}